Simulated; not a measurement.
{"material": "amorphous Sn₅₂Zn₄₈ oxide", "family": "amorphous oxide semiconductors", "design": {"base": "Zn", "second": "Sn", "second_percent": 52, "third": null, "third_percent": 0, "fourth": null, "fourth_percent": 0}, "nominal_atomic_percent": {"O": 60.32, "Sn": 20.63, "Zn": 19.05}, "method": "The learned potential PET-MAD-S 1.6 cooled 6 melts of about 100 atoms (starting temperature 3300 to 3800 K) at 72 to 220 K/ps, with its pressure corrected to DFT's, to 45% of their starting temperature, and then to 300 K in a few ps. r²SCAN+rVV10 then relaxed each glass's atoms and volume at 0 K. Springs kept the hot anions from pairing. So fast a quench leaves more disorder than a real glass has, and the composition may really crystallise or unmix. VASP then calculated the cells in r²SCAN+rVV10 at one k-point, without spin. A cell counts as relaxed if no force is over 0.15 eV/Å. A learned potential proposes how the ions follow a strain or a field, and directions in which it slides are pinned. That can leave one cell's modulus a fifth too high. The moduli are Voigt's averages, an upper bound. Neighbours are counted within 1.32 times the cation's usual distance to its three nearest anions, and their means are over the cations. The mean bond length averages each kind of bond's median. The formation energy is from the elements' crystals and molecules, whose runs had their own cutoff and k-meshes, with no correction. The electrons' responses are plain r²SCAN's. ε∞ is from our DFT code, by perturbation theory on a 3×3×3 mesh, with the cells as VASP had relaxed them. The ions' part of κ is VASP's, with Born charges from a finite field at one k-point. The spectrum is VASP's, of independent electrons on a 3×3×3 mesh, with the empty bands raised by HSE06's shift. Tauc's line is fitted where α is 30,000 to 200,000 per cm, and no gap is given where it ends well below the cells' lowest transitions. The index is at 633 nm, from our DFT code's ε∞, with that spectrum's dispersion.", "check_against_measurements": {"summary": "Against measurements on dense films and bulk glasses of oxides and oxynitrides, this method's mean error, and its root-mean-square error in a change, were: density 1% low and 5% (45 cases); Young's modulus 18% low and 21% (29 cases); index 1% high and 3% (34 cases); dielectric constant κ 3% low and 37% (76 cases); Tauc gap 13% low and 23% (31 cases, and 1 with no value). Over amorphous materials of all sorts, they were 1% high and 2% for 50 bond lengths, and 1% high and 13% for 53 coordination numbers. No formation energy or thermal conductivity was compared. Those cases had ε∞ from VASP's finite field at one k-point, so the index and κ with our DFT code's ε∞ haven't been compared with measurements.", "properties": {"density": {"bar": "met", "least_change_taken_as_resolved": "12%"}, "Young's modulus": {"bar": "missed, with an error in a change of 21% (23% among films), against a bar of 11% and 64% for predicting no change", "least_change_taken_as_resolved": "26%"}, "refractive index": {"bar": "missed, with an error in a change of 4.1% among films, against a bar of 3.5% and 19% for predicting no change", "least_change_taken_as_resolved": "7%"}, "dielectric constant κ": {"bar": "missed, with an error in a change of 37% (45% among films), against a bar of 15% and 90% for predicting no change", "least_change_taken_as_resolved": "57%"}, "mean bond length": {"bar": "missed, with an error in a change of 2.7% among films, against a bar of 2% and 22% for predicting no change", "least_change_taken_as_resolved": "4%"}, "mean coordination number": {"bar": "missed, with an error in a change of 13% (15% among films), against a bar of 10% and 69% for predicting no change", "least_change_taken_as_resolved": "17%"}}}, "density_g_per_cm3": {"mean": 6.19, "standard_error": 0.025, "cells": 6}, "youngs_modulus_gpa": {"mean": 115.657, "standard_error": 4.183, "cells": 6}, "refractive_index": {"mean": 2.112, "standard_error": 0.003, "cells": 4}, "static_dielectric_constant": {"mean": 14.265, "standard_error": 0.427, "cells": 4}, "mean_coordination": {"mean": 5.164, "standard_error": 0.019, "cells": 6}, "mean_bond_length_angstrom": {"mean": 2.04, "standard_error": 0.002, "cells": 6}, "formation_energy_ev_per_atom": {"mean": -1.691, "standard_error": 0.007, "cells": 6}, "reuss_lower_bound_on_youngs_modulus_gpa": 103.026, "neighbours": {"O": {"Sn": {"number": 1.975, "median_distance_angstrom": 2.06}, "Zn": {"number": 1.42, "median_distance_angstrom": 2.012}}, "Sn": {"O": {"number": 5.766, "median_distance_angstrom": 2.06}}, "Zn": {"O": {"number": 4.509, "median_distance_angstrom": 2.012}}}, "notes_on_the_results": {"remarks": ["1 of the 6 melts showed Bragg peaks at first, and ended amorphous only when cooled again, faster.", "HSE06's highest filled and lowest empty levels at Γ, which may be a defect's, lie 2.17, 2.42, 2.41, 2.37 eV apart in the cells. It puts the six levels on each side of the gap 1.21 eV further apart, on average, than r²SCAN does.", "No Tauc gap is given, since the fitted line ends below the cells' lowest transitions.", "The cells' own indices are 2.116, 2.116, 2.110, 2.105, and those cells' mean density is 6.203 g/cm³."]}, "run_times": ["melt and quench on the learned potential PET-MAD-S 1.6, 3 runs (101 atoms): 8,830 to 10,405 s each on 4 vCPUs (AMD EPYC).", "r²SCAN response to a field in our DFT code, 4 runs (98 to 101 atoms): 26 to 30 s each on one H100."]}